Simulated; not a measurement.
{"series": "Core levels of the products of the adsorption of the hydrogen halides on bare Si₀.₅Ge₀.₅(100), with buckled dimers (p(2×2))", "what_changes": "the halogen", "about": "These values are gathered from the members' own records, and the series may have further members that aren't given here. A pair of members is compared in the methods that have both. The methods disagree on it if two put it in opposite orders, each by more than any stated margin, and it's otherwise too close to tell if one is within that margin. Signs are counted likewise. A percentage is null where the mean size is within the margin. Agreement between methods doesn't show that they're right.", "quantities": [{"quantity": "shift of the named atom's line from the free molecule's, in eV", "methods_and_checks": ["Plane-wave PAW DFT in VASP 6.6.1, as the difference of total energies with and without a core hole, corrected on a surface for the hole's periodic images. Each functional takes the same structure, which r²SCAN+rVV10 in our DFT code relaxed, mostly from a learned potential's proposal. Each element's binding energies are tied to one measured line, so the functionals' agreement on their size shows little, and it's their changes between members that test them. The runs have a frozen core, and on our test molecules r²SCAN's 2p shifts of Al, Si, P and S were on average 6 to 7% larger than all-electron PySCF's, by up to 0.6 eV, and some metals' were off by as large a share or more. A small shift whose initial- and final-state parts nearly cancel can be off by a larger one. A member with unlike atoms of an element gives the sort that its note names. Unless the quantity names an element, that atom can be of another element from one member to the next, as the one that binds comes first. Outside metals each face has its own zero, its vacuum level, so a change of binding energy between faces includes that of their potentials, and spectra wouldn't show it as it stands. Members can differ in their site and coverage, and their own records have the known errors."], "members": [{"member": "HCl", "note": "2p3/2 of Cl, bonded to Si of the surface; counted from free HCl's Cl bonded to H", "r²SCAN": -3.5, "HSE06": -3.58, "PBEsol": -3.56}, {"member": "HBr", "note": "3d5/2 of Br, bonded to Si of the surface; counted from free HBr's Br bonded to H; its sort is unchecked against measurements", "r²SCAN": -3.31, "HSE06": -3.37, "PBEsol": -3.35}], "agreement": {"margin": 0.1, "all methods": {"on_each_member's_sign": {"agree": 2, "disagree": 0}, "on_each_pair's_order": {"agree": 1, "disagree": 0}}, "HSE06 against r²SCAN": {"on_each_member's_sign": {"agree": 2, "disagree": 0}, "on_each_pair's_order": {"agree": 1, "disagree": 0}, "mean_difference": -0.07, "mean_absolute_difference_as_percent_of_the_mean_size": 2.1, "mean_absolute_difference_in_changes_between_members_as_percent_of_their_mean_size": 10.5}, "PBEsol against r²SCAN": {"on_each_member's_sign": {"agree": 2, "disagree": 0}, "on_each_pair's_order": {"agree": 1, "disagree": 0}, "mean_difference": -0.05, "mean_absolute_difference_as_percent_of_the_mean_size": 1.5, "mean_absolute_difference_in_changes_between_members_as_percent_of_their_mean_size": 10.5}}}, {"quantity": "shift from the substrate's own line, of a surface atom that the species has changed, in eV", "methods_and_checks": ["Plane-wave PAW DFT in VASP 6.6.1, as the difference of total energies with and without a core hole, corrected on a surface for the hole's periodic images. Each functional takes the same structure, which r²SCAN+rVV10 in our DFT code relaxed, mostly from a learned potential's proposal. Each element's binding energies are tied to one measured line, so the functionals' agreement on their size shows little, and it's their changes between members that test them. The runs have a frozen core, and on our test molecules r²SCAN's 2p shifts of Al, Si, P and S were on average 6 to 7% larger than all-electron PySCF's, by up to 0.6 eV, and some metals' were off by as large a share or more. A small shift whose initial- and final-state parts nearly cancel can be off by a larger one. A member with unlike atoms of an element gives the sort that its note names. Unless the quantity names an element, that atom can be of another element from one member to the next, as the one that binds comes first. Outside metals each face has its own zero, its vacuum level, so a change of binding energy between faces includes that of their potentials, and spectra wouldn't show it as it stands. Members can differ in their site and coverage, and their own records have the known errors."], "members": [{"member": "HCl", "note": "2p3/2 of surface Si bonded to 3 Ge, and to Cl of the species", "r²SCAN": 0.78, "HSE06": 0.79, "PBEsol": 0.72}, {"member": "HBr", "note": "2p3/2 of surface Si bonded to 3 Ge, and to Br of the species; its sort is unchecked against measurements", "r²SCAN": 0.7, "HSE06": 0.72, "PBEsol": 0.65}], "agreement": {"margin": 0.1, "all methods": {"on_each_member's_sign": {"agree": 2, "disagree": 0}, "on_each_pair's_order": {"agree": 0, "disagree": 0, "too_close_to_tell": 1}}, "HSE06 against r²SCAN": {"on_each_member's_sign": {"agree": 2, "disagree": 0}, "on_each_pair's_order": {"agree": 0, "disagree": 0, "too_close_to_tell": 1}, "mean_difference": 0.015, "mean_absolute_difference_as_percent_of_the_mean_size": 2.0, "mean_absolute_difference_in_changes_between_members_as_percent_of_their_mean_size": null}, "PBEsol against r²SCAN": {"on_each_member's_sign": {"agree": 2, "disagree": 0}, "on_each_pair's_order": {"agree": 0, "disagree": 0, "too_close_to_tell": 1}, "mean_difference": -0.055, "mean_absolute_difference_as_percent_of_the_mean_size": 7.4, "mean_absolute_difference_in_changes_between_members_as_percent_of_their_mean_size": null}}}]}